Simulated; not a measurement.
{"step": "SiH2Br2* → SiHBr2* + H*", "face": "NbSi₂(10-12)", "about": "Part of a network of reactions for the thermal atomic layer deposition of NbSi2 on itself. The slab was cut from the crystal at rev-vdW-DF2's lattice (a = 4.810, c = 6.607 Å), and is 7.6 Å thick, with its lowest 52% of atoms held and Si outermost. In rev-vdW-DF2 it had the lowest surface energy, by only 1 to 3%, of 24 endings of 6 low-index faces that aren't polar, each in its smallest cell, at chemical potentials midway between those of the film's equilibria with its two neighbouring solids. In rev-vdW-DF2's tests of this slab with Cl, CO and an adatom, a finer k-mesh than the energies' moved an energy of adsorption by up to 0.006 eV (0.5%), a wider cell (where the site was the same) by 0.01 eV (1.0%), and more held layers by 0.03 eV (2.5%), where the percentages are of those energies' mean size.", "method": "Plane-wave PAW DFT in our DFT code. rev-vdW-DF2 made the structures and vibrations, from starts that learned potentials proposed, and r²SCAN+rVV10, optB88-vdW and RPBE are single points on those structures. optB88-vdW is close kin to rev-vdW-DF2, so their agreement shows little, and RPBE has no dispersion, so it binds large fragments too weakly. A star marks what is adsorbed. Each fragment is alone in its cell on a clean face, where a film that grows is crowded and rough. Energies are electronic, with no zero-point energy unless they say so. The slab is Nb27Si60, with its lowest 45 atoms held, in a cell of 1.53 nm² by 22.5 Å, with a dipole correction. Its k-mesh is 2×2 shifted for structures and 3×3 shifted for energies, which are extrapolated from a Gaussian smearing of 0.2 eV. Each energy had a search for lower electronic states. rev-vdW-DF2's also tested for a magnet, and the other methods have spin only where it found one. Wavenumbers are with the slab held still, so by the reduced mass the stretch of a bond to one of its atoms is too low, by up to about half where that atom is much the lighter. Reactants and products are each at their lowest found, and apart, from runs that aren't among those timed here. For a metal complex that any cycle doses, a whole silane, H2, O2, O3 and N2O, that is only among the forms in which it lands from the gas. Free molecules and solids were relaxed in rev-vdW-DF2 too, in cells and meshes of their own, and each method has one cutoff for them and the slab. Atoms count as bonded within 1.22 times the sum of their covalent radii plus 0.1 Å, and hollows of different stacking aren't told apart.", "search": "The learned potential PET-MAD began 18 scans and 40 guesses with the bonds half made, and refined the lowest, which it also tried at 24 other places. Another learned potential climbed from 32 copies of the lowest tops. DFT tried 4 of the lowest paths, and a lower one may exist. Moves between sites and conformers are taken to be faster than the step. One calculator jumped between all these structures, which is the likely cause of any warning on its trajectory's energy.", "known_errors": ["Against 15 barriers of small molecules on Ru, Rh, Ir and NiAl, derived from measurements (three are those of functionals that match molecular beams, one of them RPBE), the mean absolute error was 0.41 eV (46% of the mean size) in rev-vdW-DF2, 0.50 (55%) in r²SCAN+rVV10, 0.35 (39%) in optB88-vdW and 0.16 (18%) in RPBE. On average rev-vdW-DF2 put the 7 from the gas 0.56 eV (77%) too low, the 5 splittings on the surface 0.29 eV (31%) too low and the 3 recombinations 0.28 eV (22%) too high. In rev-vdW-DF2, 29 differences between them of over 0.2 eV (0.87 on average) were 58% off, and 86% had the right sign. So rev-vdW-DF2 missed our pass mark (0.2 eV and 25%, with differences under 50% off and 85% right in sign). RPBE met it. Trends between faces are barely tested. No measured case had a halogen, a precursor or a large ligand, or was on Mo or a silicide.", "A random 162 steps were searched again on PET-MAD alone, about three times as hard and from another seed. In rev-vdW-DF2 its top was over 0.1 eV lower (about 14% of a typical barrier) in 24, and that much higher in 11. Only 10 of the lower ones were converged saddles that lead to the products, and those were at most 0.5 eV lower.", "As a test of the program alone, VASP made r²SCAN+rVV10 single points on the same structures for 1099 steps of smaller fragments without spin. Its barriers differed from our DFT code's by a mean 0.004 eV (0.6% of their mean size), and by at most 0.03."], "outcome": "The top is a saddle that was converged on DFT's forces, with a negative curvature along its mode. DFT relaxations from its two sides gave the structures before and after it. Those could stop at 0.05 eV/Å, so either may be a shelf and no true minimum.", "top_above_the_reactants_eV": {"rev-vdW-DF2": 0.01, "r²SCAN+rVV10": 0.01, "optB88-vdW": 0.02, "RPBE": 0.02, "range": "0.01 eV, of values near zero (0.01 eV without RPBE)"}, "top_above_the_free_molecule_eV": {"rev-vdW-DF2": -1.05, "r²SCAN+rVV10": -1.03, "optB88-vdW": -0.89, "RPBE": -0.06, "range": "0.99 eV, 131% of their mean size (0.16 eV without RPBE)", "signs": "agree"}, "reaction_energy_eV": {"rev-vdW-DF2": -0.41, "r²SCAN+rVV10": -0.43, "optB88-vdW": -0.43, "RPBE": -0.41, "range": "0.02 eV, 5% of their mean size (0.02 eV without RPBE)", "signs": "agree"}, "rates": {"about": "By transition-state theory, at kT/h over the highest in free energy of the top and the two sides, with no tunnelling, diffusion or count of equivalent paths. Where two fragments meet, a constant is per site, and is to be multiplied by both coverages. The adsorbate's atoms vibrate harmonically on a rigid slab, with imaginary modes and those under 50 cm⁻¹ raised to that, which understates the entropy of what is loosely bound.", "°C": [200, 300, 400], "forward": "In every method its free energy only falls, so it's at the theory's ceiling of kT/h, about 1e13 per s.", "backward": {"rev-vdW-DF2_zero_point_change_to_the_top_eV": -0.05, "rev-vdW-DF2_prefactor_over_the_top_at_300_°C_per_s": "7.3e+12", "log10_rate_constant_per_s": {"rev-vdW-DF2": [8.7, 9.5, 10.1], "r²SCAN+rVV10": [8.5, 9.3, 9.9], "optB88-vdW": [8.5, 9.3, 9.9], "RPBE": [8.7, 9.5, 10.1], "range": [0.2, 0.2, 0.2], "range_without_RPBE": [0.2, 0.2, 0.2]}}, "from_the_gas": {"about": "Of an ideal gas that is trapped at every collision, and then either leaves or takes this step, on 15 sites a nm².", "collisions_per_site_and_s_at_10_Pa": [5900.0, 5300.0, 4900.0], "log10_chance_per_collision": {"rev-vdW-DF2": [0.0, 0.0, 0.0], "r²SCAN+rVV10": [0.0, 0.0, 0.0], "optB88-vdW": [0.0, 0.0, 0.0], "RPBE": [-3.3, -3.3, -3.3], "range": [3.3, 3.3, 3.3], "range_without_RPBE": [0.0, 0.0, 0.0]}}}, "in_rev-vdW-DF2": {"apart": {"SiH2Br2*": "Si to 2 Nb and 1 Si; H to 1 Nb (×2)", "SiHBr2*": "Si to 2 Nb and 1 Si; H to 1 Nb", "H*": "H to 1 Nb and 1 Si"}, "along_the_path": {"before": {"eV_against_the_top_on_the_structures_mesh": -0.01, "parting_Si2–H3_Å": 1.71, "bonded": "Si to 2 Nb and 1 Si; H to 1 Nb (×2)"}, "top": {"eV_against_the_top_on_the_structures_mesh": 0.0, "parting_Si2–H3_Å": 1.9, "bonded": "Si to 2 Nb and 1 Si; H to 1 Nb (×2)"}, "after": {"eV_against_the_top_on_the_structures_mesh": -0.3, "parting_Si2–H3_Å": 2.81, "bonded": "Si to 2 Nb and 1 Si; H to 1 Nb and 1 Si; H to 1 Nb"}}, "at_the_top": {"bonds_to_the_slab_Å": {"Si2–Nb(s)": [2.57, 2.79], "Si2–Si(s)": [2.67], "H3–Nb(s)": [1.87], "H4–Nb(s)": [1.96]}, "own_bonds_Å": {"Br1–Si2": 2.3, "Si2–H3": 1.9, "Si2–H4": 1.64, "Si2–Br5": 2.31}, "bader_charge_e": -0.7, "bader_charges_e": {"Br1": -0.6, "Si2": 1.47, "H3": -0.36, "H4": -0.6, "Br5": -0.61}, "work_function_eV": {"clean": 4.98, "with_it": 5.07}, "d_band_centre_of_the_bonded_atoms_when_clean_eV": 0.62, "largest_move_of_a_slab_atom_Å": 0.16, "wavenumbers_cm-1": "311i 30 40 50 88 103 149 236 353 385 535 574 1279 1373 1509", "structure_Å": "Br1 0.00 0.00 2.89; Si2 -1.29 -0.94 1.23; H3 -1.74 0.82 0.67; H4 -0.45 -2.35 1.28; Br5 -3.10 -1.54 2.54; Nb(s) -1.52 0.18 -1.07; Nb(s) -0.16 -2.68 -0.63; Si(s) 0.96 -0.28 -0.03"}}, "doubts": ["Some of these results are doubtful; see the notes after them."], "notes_on_the_results": {"doubts": ["On PET-MAD the molecule broke as it landed in 16 of 112 tries, so it probably also has a faster way to split than this one."]}, "run_times": ["a search for a fragment's poses with the learned potential PET-MAD (92 atoms): 822 s on 16 vCPUs (AMD EPYC).", "a search for a step's saddles with the learned potential PET-MAD (92 atoms): 397 s on 16 vCPUs (Intel Xeon).", "rev-vdW-DF2 search for a saddle and its ends in our DFT code, with the learned potential PET-MAD choosing the steps, 2 runs (92 atoms): 488 to 670 s each on 16 vCPUs (AMD EPYC).", "rev-vdW-DF2 relaxation of a slab in our DFT code (87 atoms): 33 s on 16 vCPUs (AMD EPYC).", "rev-vdW-DF2 single point on a slab in our DFT code, with a search for lower electronic states, 3 runs (87 to 92 atoms): 16 to 183 s each on 16 vCPUs (AMD EPYC).", "r²SCAN+rVV10 single point on a slab in our DFT code, with a search for lower electronic states, 2 runs (87 to 92 atoms): 100 to 126 s each on 16 vCPUs (AMD EPYC).", "optB88-vdW single point on a slab in our DFT code, with a search for lower electronic states, 2 runs (87 to 92 atoms): 36 to 56 s each on 16 vCPUs (AMD EPYC).", "RPBE single point on a slab in our DFT code, with a search for lower electronic states, 2 runs (87 to 92 atoms): 31 to 91 s each on 16 vCPUs (AMD EPYC, Intel Xeon).", "searches for saddles and their ends with a learned potential, and not DFT (92 atoms): 18 s on one shared H100.", "rev-vdW-DF2 force constants of an adsorbate by finite differences in our DFT code (92 atoms): 400 s on 16 vCPUs (AMD EPYC)."]}